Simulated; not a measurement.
{"formula": "MnAmSbO6", "space_group": "P-31c", "property": "orbital make-up of the electronic states", "method": {"name": "r²SCAN+U (U = 1.7 eV on Mn), with Löwdin's projections of the states", "program": "our DFT code", "known_error": "In our tests on eleven compounds of Cr to Ni, VASP's U, which acts on other orbitals than our DFT code's, gave the d states 1 to 9 points more of the valence edge, in one made the lowest empty state another band's, and moved the d states' centre up by up to 0.4 eV and the anion's p down by up to 0.6 in the five where those were compared, while another choice of orbitals often changes a share by 10 to 60% of itself."}, "notes": ["Our DFT code projects the states on free atoms' orbitals, made orthogonal by Löwdin's method, and our own script averages over energy, so counts and shares are approximate.", "A shell's centre is the mean energy of the middle 80% of its filled states, over all its element's atoms, and its marks are the means around their 10% and 90% points. Its count includes its share of the bonds, so a formally empty shell has one too.", "What a shell has below the lowest energy that is counted, as in the 2s bands of N, O and F, is left out, so its count can be short.", "Energies are from the valence-band top, and states are counted down to −12 eV, or −17 for Sb 5s. A shell may have gaps between its marks, so its centre is a mean and needn't be a level. Weight in a distant band can pull a mark far out, and the centre too.", "The U lowers the filled states of the shell that it acts on and raises the empty ones, so these figures depend on its size.", "In reality the 5f states of Am are much changed by spin–orbit coupling and by correlation, which are left out, so their figures are only a rough guide.", "The shares of the highest filled and the lowest empty state are means over any states that are degenerate with them. Those within 0.3 eV can differ, since a flatter band nearby can outweigh that state.", "The rest of the states lies in shells that aren't named, such as most elements' outer s, or in no orbital, as between the atoms. Most metals' empty p shells aren't projected on, so their neighbours' counts and shares take in part of that weight.", "The d shell of Am is wide enough to take in part of the neighbours' states, so its weight in the filled states can be too high.", "These states are calculated without spin–orbit coupling, which would split Sb 5p.", "The remaining notes are on the crystal's structure and ground state.", "Nearly all the compounds of Am from which the hull is built are copies of like elements' compounds, so a missing competing phase is likelier than usual.", "A partly filled 5f shell has several states in r²SCAN, and a calculation can end in one that is up to 0.1 eV per atom above the lowest, with another gap and another ranking of the magnetic orders. In our tests against measurement, r²SCAN bound trivalent americium too weakly, by about 0.8 eV for each Am atom, and tetravalent by 0.4. So it can make americium divalent where it really isn't.", "The ground state's moments on americium are the spins alone, without the orbital moments that spin–orbit coupling brings. In trivalent americium, the usual kind, the orbital moment cancels the spin, so americium may really have no moment.", "r²SCAN puts the filled 5f levels of americium too high and the empty ones too low, so the real gap may be much wider than r²SCAN's, as it was by 1.5 to 2 eV in our tests of three dioxides.", "The ground state's two gaps alone don't show whether spin–orbit coupling has inverted the bands.", "With spin–orbit coupling a gap in r²SCAN+U is usually too narrow, unless the bands are inverted, so it needn't be nearer the real one than the gap without.", "r²SCAN+U can choose the wrong magnetic order, or give one to a crystal that really has none."], "caution": "The crystal's structure or ground state is in some doubt; see the notes after the results.", "values": {"filled_shells": {"Mn 3d": {"electrons_per_atom": 4.8, "centre_eV": -5.34, "lower_mark_eV": -7.2, "upper_mark_eV": -2.8}, "Am 6d": {"electrons_per_atom": 1.0, "centre_eV": -4.72, "lower_mark_eV": -7.0, "upper_mark_eV": -2.9}, "Am 5f": {"electrons_per_atom": 6.2, "centre_eV": -0.83, "lower_mark_eV": -2.6, "upper_mark_eV": -0.2}, "Sb 5s": {"electrons_per_atom": 0.7, "centre_eV": -9.42, "lower_mark_eV": -9.6, "upper_mark_eV": -7.3}, "Sb 5p": {"electrons_per_atom": 1.0, "centre_eV": -6.26, "lower_mark_eV": -7.2, "upper_mark_eV": -4.0}, "O 2p": {"electrons_per_atom": 4.9, "centre_eV": -4.18, "lower_mark_eV": -6.8, "upper_mark_eV": -2.5}}, "shares_within_0.3_eV_of_the_valence_band_top_percent": {"Am 5f": 82, "O 2p": 12, "Mn 3d": 3, "the rest": 3}, "shares_within_0.3_eV_of_the_conduction_band_bottom_percent": {"Am 5f": 75, "O 2p": 12, "Mn 3d": 9, "Am 6d": 1, "the rest": 3}, "shares_of_the_highest_filled_state_percent": {"Am 5f": 81, "O 2p": 16, "Mn 3d": 1, "the rest": 2}, "shares_of_the_lowest_empty_state_percent": {"Am 5f": 54, "Mn 3d": 24, "O 2p": 12, "Am 6d": 2, "Sb 5p": 1, "the rest": 6}, "other_spins_edge_below_the_valence_band_top_eV": 2.24, "other_spins_edge_above_the_conduction_band_bottom_eV": 1.22, "top_and_bottom_have_opposite_spins": false}, "structure": {"cell": {"a": 5.113, "c": 10.132}, "sites": [["Mn", "2c", "1/3", "2/3", 0.25], ["Am", "2b", 0, 0, 0], ["Sb", "2d", "2/3", "1/3", 0.25], ["O", "12i", 0.0099, 0.3724, 0.1435]], "relaxed_in": "r²SCAN+U (U = 1.7 eV on Mn)", "starting_structure": "a guess, made by putting other elements into another crystal's structure, with its cell estimated from like compounds, by learned potentials and a fit to DFT's volumes"}, "ground_state": {"method": "r²SCAN+U", "program": "our DFT code", "energy_above_hull_meV_per_atom": 18, "magnetic_order": "ferromagnetic"}, "notes_on_the_results": {"notes": ["The remaining notes are on the crystal's structure and ground state.", "A distortion to a lower symmetry strains the crystal by up to 0.8% and shifts atoms by up to 0.03 Å, which is averaged out in the structure that is given.", "The electrons with a U may settle in several states, and this is the lowest that a search found in this cell."]}, "run_times": {"this_property": ["Our DFT code, r²SCAN+U single point with density of states (18 atoms, 147 k-points, 1,014-point k-mesh for the density of states, spin-polarised): 2.1 min on 16 vCPUs (AMD EPYC)."]}}